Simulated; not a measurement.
{"formula": "Ti4Ni3Ru", "space_group": "P4/mmm", "property": "magnetic moments under pressure", "method": {"name": "r²SCAN, from cells of slightly less and more volume with the shape and atoms relaxed, at 0 K", "program": "dft", "known_error": "In our tests of r²SCAN on three strongly magnetic metals, the net moment's fall with pressure was within 12% of the measured one in two of them, but three times too small in YFe₂, and in 29 crystals whose d ln m/d ln V was 1 or more, another meta-GGA found no magnetic order in half, and typically differed by a factor of two in the rest."}, "notes": ["The remaining notes are on the crystal's structure and ground state.", "r²SCAN can give a metal moments that are too large, or that the real one lacks, and can choose the wrong order."], "values": {"log_moment_slope_with_log_volume": 2.03, "hydrostatic_bulk_modulus_GPa": 181}, "structure": {"cell": {"a": 4.307, "c": 5.902}, "sites": [["Ti", "4i", 0, 0.5, 0.2463], ["Ni", "1a", 0, 0, 0], ["Ni", "1b", 0, 0, 0.5], ["Ni", "1c", 0.5, 0.5, 0], ["Ru", "1d", 0.5, 0.5, 0.5]], "relaxed_in": "r²SCAN", "starting_structure": "a calculated one from the Alexandria database"}, "ground_state": {"method": "r²SCAN", "program": "dft", "energy_above_hull_meV_per_atom": 68, "magnetic_order": "antiferromagnetic"}, "notes_on_the_results": {"notes": ["With 2% less and more volume (steps of 0.02 in ln V), and the shape and atoms relaxed, in the same magnetic order, the pressure changes by +3.77 and −3.48 GPa, which is a bulk modulus of 181 GPa. Each 1% of volume changes a by 0.33% and c by 0.34%.", "The integral of the spin density's size, which is 0.27 μB per atom, changes by −4.25% when squeezed and by +3.87% when stretched, so d ln m/d ln V is 2.03."]}, "run_times": {"this_property": ["r²SCAN relaxation in a fixed cell, 7 runs (32 atoms, 192 k-points, spin-polarised): from 37 s (1 step) to 2.7 min (3 steps) on 16 vCPUs, summing to 8.6 min."]}}